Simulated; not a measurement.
{"material": "amorphous As₅₀Te₅₀", "nominal_atomic_percent": {"As": 50.0, "Te": 50.0}, "how_its_cells_were_made": "A learned potential (a NEP) cooled 6 melts of about 100 atoms (starting temperature 1200 K) at 0.7 K/ps, under 0.3 GPa, and another, PET-MAD, annealed them. VASP, in r²SCAN+rVV10 without spin, then relaxed each glass's atoms and volume at 0 K. The melts were cooled under a load, which was chosen to bring six trial glasses near their measured densities. So fast a quench leaves more disorder than a real glass has, and the composition may really crystallise or unmix.", "cell": "Number 3 of 6. One cell's values scatter about the glass's.", "atoms_in_the_cell": {"As": 50, "Te": 50}, "structure": {"method": "A learned potential's quench, last relaxed in r²SCAN+rVV10 by our DFT code.", "cubic_cell_side_angstrom": 14.638, "positions_angstrom": {"As": [[6.89, 0.94, 8.64], [7.47, 6.19, 9.76], [2.25, 0.93, 10.84], [0.38, 4.1, 12.99], [12.92, 14.24, 5.13], [0.28, 14.56, 13.58], [4.56, 1.64, 11.42], [6.41, 0.55, 0.85], [11.38, 1.05, 12.49], [1.89, 3.94, 5.09], [9.06, 4.77, 8.53], [11.01, 8.07, 3.03], [10.33, 13.63, 0.59], [14.44, 6.55, 13.1], [2.54, 4.45, 1.16], [8.35, 1.73, 6.81], [5.31, 14.51, 6.28], [0.35, 1.46, 7.75], [4.17, 3.04, 4.61], [8.67, 8.39, 6.67], [8.52, 9.81, 8.76], [7.39, 11.34, 1.26], [0.23, 1.12, 5.29], [10.59, 1.98, 10.34], [13.37, 3.09, 4.92], [12.09, 13.61, 11.32], [8.24, 8.17, 0.87], [9.22, 0.02, 13.21], [11.5, 4.35, 10.47], [12.63, 11.58, 2.91], [7.02, 0.94, 4.85], [13.19, 10.48, 5.12], [4.63, 4.31, 14.43], [8.18, 13.61, 1.86], [1.62, 9.44, 0.11], [1.78, 6.35, 4.5], [0.98, 10.65, 9.59], [2.47, 13.14, 11.29], [0.54, 9.03, 7.76], [3.37, 6.26, 2.62], [3.97, 9.87, 3.04], [10.14, 6.92, 8.02], [5.17, 5.13, 3.82], [6.25, 12.29, 6.78], [7.01, 7.93, 3.0], [2.14, 7.24, 13.65], [3.48, 7.65, 5.88], [0.0, 12.34, 6.0], [9.11, 7.98, 10.33], [10.08, 6.58, 1.3]], "Te": [[13.81, 9.58, 11.24], [4.29, 11.41, 8.32], [2.2, 10.07, 5.95], [4.23, 9.69, 0.42], [4.89, 8.21, 10.46], [7.99, 2.08, 10.73], [7.92, 13.14, 8.64], [13.93, 3.24, 10.78], [2.72, 2.22, 2.55], [5.03, 12.68, 10.76], [11.02, 7.43, 13.5], [8.44, 2.07, 0.02], [0.35, 12.68, 2.51], [12.96, 9.41, 1.43], [2.72, 9.09, 11.86], [11.09, 10.59, 8.78], [4.1, 4.0, 8.19], [8.87, 13.79, 4.38], [9.77, 11.12, 14.52], [7.24, 4.12, 6.75], [7.89, 10.31, 3.73], [12.06, 3.09, 7.23], [13.34, 12.48, 13.32], [2.41, 7.21, 8.25], [8.83, 6.39, 4.1], [6.33, 13.3, 13.73], [12.37, 6.82, 6.81], [14.19, 5.34, 1.75], [2.49, 13.21, 13.92], [6.89, 6.74, 13.83], [3.37, 13.74, 4.73], [13.98, 12.48, 8.53], [7.06, 8.99, 12.11], [2.64, 0.34, 8.32], [13.14, 3.41, 0.07], [10.84, 11.19, 6.03], [1.21, 4.03, 7.7], [12.45, 6.04, 3.95], [6.45, 7.31, 7.53], [1.34, 9.33, 2.75], [3.92, 1.79, 14.01], [4.28, 12.42, 2.48], [4.28, 4.23, 10.93], [11.68, 1.78, 3.53], [14.11, 0.53, 1.4], [6.52, 4.38, 1.69], [11.57, 0.27, 7.29], [10.13, 11.86, 11.46], [14.09, 6.89, 10.51], [9.98, 5.06, 12.52]]}}, "density": {"method": "The volume that VASP's r²SCAN+rVV10 gave after the learned potential's quench.", "known_error": "It was about 4% under the measured density in 32 chalcogenide glasses and films.", "g_per_cm3": 5.36}, "thermal_conductivity": {"method": "Calculated by the harmonic theory of Allen and Feldman, in r²SCAN+rVV10 without spin, by our plane-wave PAW DFT code. That relaxed the cell's atoms again at its volume, to 0.003 eV/Å, and found its force constants by perturbation theory, at 300 eV and Γ. They were interpolated to 4×4×4 wavevectors. The long-ranged forces of the Born charges are left out in this cell, where the filled and empty levels at that k-point, which may be a defect's, lie within 0.5 eV, and the levels there are smeared by 0.05 eV. A mode's diffusivity sums its couplings to the others by the heat flux, and we gave that sum's delta function a Gaussian's standard deviation of 0.32 meV, which is four spacings of the lower half of the modes. The modes have Bose–Einstein statistics, and the structure is frozen at every temperature. Anharmonicity, the long free paths of sound waves, any electrons' heat and a film's interfaces are left out.", "known_error": "It usually reads low, and it failed its check on changes. For about 35 chalcogenide glasses and films at room temperature, it gave a median of about 0.75 of the measured value, and 0.6 to 1.15 for eight in ten. Most bulk selenides read about 0.7, as did Ge₂Sb₂Te₅, the best-measured film, while one laboratory's films and two Te-rich glasses mostly read high. It followed the changes among bulk Ge–Ga–Se glasses, but among like tellurides it did worse than assuming none. Other temperatures are unchecked, and many such glasses soften or crystallise below 600 K.", "cautions": ["Some of these results are doubtful; see the notes after them."], "at_300_k_w_per_m_k": 0.143, "along_x_y_and_z_at_300_k_w_per_m_k": [0.127, 0.142, 0.159], "by_temperature_w_per_m_k": {"100 K": 0.134, "150 K": 0.139, "200 K": 0.141, "250 K": 0.142, "300 K": 0.143, "400 K": 0.143, "500 K": 0.144, "600 K": 0.144}, "notes_on_the_results": {"cautions": ["In this cell, some interpolated modes away from Γ are imaginary, and are left out."]}}, "run_times": ["r²SCAN+rVV10 relaxation, perturbation theory and Allen–Feldman sums in our DFT code (100 atoms): 829 s on 16 vCPUs (AMD EPYC)."]}